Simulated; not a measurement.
{"formula": "Sc4Mg3Hf", "space_group": "P4/mmm", "property": "electric field gradients and quadrupole couplings", "method": {"name": "r²SCAN", "program": "dft", "known_error": "In our tests on 74 crystals, 83 quadrupole couplings of various elements lay typically 10% from the measured ones, and within 25% four times in five, though small ones can be far off."}, "notes": ["The gradients are for atoms at rest. Vzz is the tensor's principal value of largest size. A coupling is the size of eQVzz/h, for the isotope's tabulated quadrupole moment Q (Stone, IAEA, INDC(NDS)-0833, 2021). A site's number counts its element's sites in the structure's order.", "Spin–orbit coupling is left out, which can move the gradients at and beside Hf. In our tests it moved some heavy elements' by next to nothing, and Bi's in Bi₂Se₃ by over half."], "caution": "Some of these results are doubtful; see the notes after them.", "structure": {"cell": {"a": 3.251, "c": 17.72}, "sites": [["Sc", "2g", 0, 0, 0.1251], ["Sc", "2g", 0, 0, 0.3784], ["Mg", "1c", 0.5, 0.5, 0], ["Mg", "2h", 0.5, 0.5, 0.2493], ["Hf", "1d", 0.5, 0.5, 0.5]], "relaxed_in": "r²SCAN", "starting_structure": "a calculated one from the Alexandria database"}, "values": {"sites": {"Sc1": {"Vzz_1e21_V_per_m2": -0.14, "asymmetry": 0.0, "Vzz_axis": "along c", "isotope": "45Sc", "quadrupole_coupling_size_MHz": 0.766, "highest_NQR_line_MHz": 0.164}, "Sc2": {"Vzz_1e21_V_per_m2": 0.33, "asymmetry": 0.0, "Vzz_axis": "along c", "isotope": "45Sc", "quadrupole_coupling_size_MHz": 1.74, "highest_NQR_line_MHz": 0.373}, "Mg1": {"Vzz_1e21_V_per_m2": -0.64, "asymmetry": 0.0, "isotope": "25Mg", "quadrupole_coupling_size_MHz": 3.07, "highest_NQR_line_MHz": 0.922}, "Mg2": {"Vzz_1e21_V_per_m2": -0.54, "asymmetry": 0.0, "isotope": "25Mg", "quadrupole_coupling_size_MHz": 2.59, "highest_NQR_line_MHz": 0.778}, "Hf": {"Vzz_1e21_V_per_m2": 9.57, "asymmetry": 0.0, "isotope": "177Hf", "quadrupole_coupling_size_MHz": 780, "highest_NQR_line_MHz": 167}}}, "ground_state": {"method": "r²SCAN", "program": "dft", "energy_above_hull_meV_per_atom": 17, "magnetic_order": "none"}, "notes_on_the_results": {"notes": ["At Mg1, Mg2 and Hf, a coarser mesh of k-points may change the gradient by up to a quarter, or by 0.04 × 10²¹ V/m² where it is small."]}, "run_times": {"this_property": ["r²SCAN single point with electric field gradients (8 atoms, 2,166 k-points): 14 s on 16 vCPUs (AMD EPYC).", "r²SCAN single point with electric field gradients (8 atoms, 1,024 k-points): 30 s on 4 vCPUs (AMD EPYC).", "Together these used 5.7 vCPU-minutes."]}}